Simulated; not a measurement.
{"material": "amorphous SiO₂/largely crystalline HfO₂ with an oxide layer of 50% Sr and 50% V", "family": "dipole layers between amorphous silica and largely crystalline hafnia", "design": {"dopant": "V", "codopant": "Sr", "share": 50}, "added_cations_1e14_per_cm2": {"Sr": 3.63, "V": 3.63}, "method": "Learned potentials made this structure. NEP89 quenched the two films, and PET-MAD relaxed them, and then, with every mass set to 25 u, melted the middle of the stack at 5000 K, held it at 3200 K for 4.5 ps, cooled it to 1400 K in 9 ps and then to 100 K, and relaxed it. r²SCAN at 500 eV (PAW, Γ point, dipole correction) then relaxed it for up to 12 steps, towards 0.12 eV/Å. Atoms tagged 0 stayed where the potentials put them, and those tagged 2 moved as one body. The undoped stacks' and crystalline oxides' values were calculated beforehand in the DFT code, with the same PAW files. A threshold shift is the vacuum step of a blank, which is the same stack with a layer of HfO₂, less this stack's.", "check_against_measurements": "This method missed its check: for six elements, differences between mean shifts were 0.32 V off, where 0.25 was allowed and predicting no change gives 0.44. That supports a large change's direction, and not its size. The other quantities are unchecked. Measured with Sr alone, in other stacks: the most negative of five caps of unknown dose (Kirsch et al., Applied Physics Letters, 2008), whose shifts were 0.25 to 0.6 V in size (Sivasubramani et al., VLSI Symposium 2007). No measured shift was compared for V.", "limits": "There is no silicon channel, gate metal or fixed charge, and the layer was put at the interface by hand. The potentials have no explicit long-range electrostatics. PET-MAD's energies favour large dipoles more than r²SCAN's do, so it probably exaggerates differences between layers. The slab's free faces can set its gap. The melt's height is fixed by an assumed volume for each oxide, which the added thickness mostly repeats.", "note": "This is one small glass. Its step scatters from glass to glass by 0.6 to 1.2 V, depending on the layer, so only the mean of many is a prediction. A state's shares are as the DFT code divides it among the atoms, and another division would give other shares.", "zero_of_the_shifts": "The blank only adds HfO₂ to HfO₂, which should shift nothing, yet its vacuum step lies 0.26 ± 0.05 V from that of the stack with no layer, for an unknown cause. So the zero of these shifts is unsure by about that much, and those from the blank were mostly more negative than the measured ones.", "threshold_shift_of_all_cells_V": {"mean": -0.648, "standard_error": 0.08, "cells": 126, "mean_from_the_stack_with_no_layer": -0.387}, "r2SCAN": {"vacuum_step_hafnia_less_silica_eV": -1.853, "slab_gap_eV": 2.596, "highest_filled_state_shares": {"O": 0.94, "Si": 0.05, "Hf": 0.0, "V": 0.0, "Sr": 0.01}, "lowest_empty_state_shares": {"O": 0.27, "Si": 0.0, "Hf": 0.02, "V": 0.7, "Sr": 0.01}, "threshold_shift_V": 0.502, "largest_force_left_eV_per_angstrom": 0.246, "dopants": {"Sr": {"effective_coordination_number": 5.11, "oxygen_bond_angstrom": 2.526, "share_of_its_oxygens_on_Si": 0.22, "share_of_its_oxygens_on_Hf": 0.39}, "V": {"effective_coordination_number": 3.76, "oxygen_bond_angstrom": 1.706, "share_of_its_oxygens_on_Si": 0.14, "share_of_its_oxygens_on_Hf": 0.29}}, "Si_O_Si_bridges": 46, "oxygens_on_one_Si": 4, "O_O_bonds": 0}, "structure_from_the_learned_potentials": {"cell_angstrom": [10.5, 10.5, 29.0], "elements": "O O O O Si O O Si O Si O Si O O O O O Si Si O O Si Si Si O Si O O O Si O O O Si Si O O O Si O Si O O Si O Si O O Si O O O O O Si O O O O O O Si O Si Si O O O Si O O Si O O Hf O O O O O Hf O Hf Hf O O O Hf Hf O Hf Hf O O Hf Hf O O O O O O O O O Hf O O Hf Hf O O O O O O O Hf O O O Hf Hf Hf O Hf Hf O O O Hf O O O Hf O O O Hf O Hf O Hf O O V O O Sr O O V Sr Sr V O O O O O Sr V O O O O", "tags": "1110101011001110101010100111111101010000011100000000000110011100111100011122121222121121222221111111221212212122121121211121112222122112211121221111111111111111111111", "positions_angstrom": [[2.19, 5.719, 11.566], [7.671, 8.078, 9.666], [0.113, 4.069, 10.197], [5.884, 2.443, 5.363], [0.427, 2.623, 10.916], [0.564, 1.267, 5.278], [6.883, 1.967, 11.811], [8.22, 1.629, 8.163], [8.926, 5.892, 8.952], [2.816, 6.004, 10.042], [4.979, 0.571, 7.129], [3.121, 4.092, 7.546], [6.427, 9.848, 11.448], [1.594, 6.846, 9.387], [4.027, 7.2, 16.375], [8.508, 2.124, 5.124], [9.022, 9.313, 11.475], [9.2, 8.319, 5.74], [1.555, 8.382, 8.853], [8.0, 7.351, 5.134], [5.594, 0.991, 9.648], [5.835, 0.018, 8.382], [7.557, 8.601, 11.248], [1.862, 1.843, 8.64], [3.276, 1.653, 5.494], [4.273, 8.014, 8.843], [8.369, 1.974, 9.692], [3.177, 4.822, 9.007], [9.917, 6.245, 11.307], [0.764, 6.407, 12.224], [8.105, 4.268, 10.935], [0.916, 8.028, 12.11], [7.012, 6.582, 7.411], [9.358, 5.133, 10.3], [3.934, 6.487, 6.033], [3.029, 9.025, 9.101], [9.583, 1.3, 7.36], [5.411, 6.386, 5.339], [4.66, 1.943, 6.313], [0.157, 7.94, 5.091], [6.974, 6.236, 5.81], [0.481, 9.194, 9.735], [3.147, 2.019, 9.636], [8.177, 2.661, 11.134], [1.915, 0.639, 7.549], [9.534, 1.0, 5.756], [1.792, 3.168, 7.678], [2.84, 7.321, 5.174], [8.152, 7.243, 8.372], [7.395, 0.229, 7.975], [2.162, 9.77, 5.288], [4.149, 7.168, 7.475], [7.429, 4.682, 5.492], [3.195, 5.057, 6.258], [1.643, 8.293, 5.671], [4.353, 1.27, 11.889], [4.169, 6.943, 10.08], [9.048, 9.944, 5.489], [7.467, 2.858, 7.405], [7.309, 7.512, 12.337], [4.002, 3.874, 11.591], [5.844, 0.835, 11.231], [4.41, 3.12, 7.402], [1.981, 0.748, 5.903], [3.351, 2.455, 11.189], [0.618, 1.638, 9.64], [5.537, 8.979, 8.683], [1.81, 2.529, 11.783], [7.337, 3.072, 5.797], [9.196, 7.953, 7.343], [1.437, 8.235, 7.268], [0.126, 9.235, 11.334], [4.095, 3.449, 20.147], [0.34, 5.812, 13.631], [2.325, 0.52, 23.481], [0.572, 6.919, 23.905], [5.172, 4.954, 13.731], [2.328, 9.767, 21.897], [8.446, 3.862, 15.464], [5.826, 9.774, 21.893], [9.324, 0.521, 23.479], [5.825, 7.247, 22.094], [9.309, 9.539, 19.778], [5.825, 0.524, 23.478], [7.546, 8.488, 20.271], [7.413, 3.375, 20.306], [5.825, 1.997, 22.088], [7.36, 2.115, 18.693], [7.576, 8.361, 22.377], [7.576, 4.478, 23.85], [5.825, 5.773, 23.482], [0.576, 3.106, 22.379], [4.076, 4.478, 23.854], [5.47, 1.022, 18.926], [7.444, 7.221, 18.013], [0.729, 2.199, 18.468], [0.617, 0.054, 12.146], [4.303, 2.264, 16.29], [10.011, 5.517, 17.803], [2.897, 3.708, 14.117], [0.575, 4.476, 23.85], [9.326, 7.242, 22.084], [0.589, 8.546, 20.244], [7.578, 6.921, 23.904], [4.073, 8.912, 20.132], [7.576, 3.111, 22.376], [2.325, 7.239, 22.091], [0.618, 5.906, 20.006], [4.074, 8.359, 22.381], [9.463, 4.71, 19.642], [7.575, 9.728, 23.852], [0.574, 9.726, 23.848], [7.549, 6.693, 16.209], [2.325, 1.989, 22.089], [1.237, 7.215, 16.153], [7.742, 5.79, 19.498], [4.073, 6.919, 23.909], [5.819, 4.818, 19.774], [9.326, 1.992, 22.089], [4.11, 6.045, 20.094], [0.238, 0.4, 19.279], [2.396, 4.8, 19.79], [4.074, 3.11, 22.379], [4.059, 7.359, 18.45], [5.902, 3.501, 18.181], [2.148, 9.858, 19.723], [2.325, 5.77, 23.482], [5.824, 4.525, 21.895], [4.074, 1.669, 23.905], [4.076, 9.728, 23.854], [4.073, 2.346, 18.16], [7.574, 1.671, 23.902], [9.323, 9.77, 21.894], [9.62, 2.333, 11.845], [5.98, 9.797, 19.775], [9.326, 4.519, 21.893], [0.575, 1.668, 23.908], [0.724, 3.322, 20.205], [0.661, 7.116, 18.23], [5.654, 6.06, 18.125], [9.325, 5.772, 23.476], [2.304, 8.608, 18.246], [0.576, 8.356, 22.376], [2.327, 4.518, 21.898], [7.82, 0.415, 19.633], [8.992, 2.344, 15.792], [1.185, 0.842, 14.695], [0.113, 2.452, 16.503], [6.009, 4.767, 15.982], [9.94, 9.35, 14.388], [9.316, 8.259, 18.214], [3.644, 4.847, 13.183], [1.043, 4.719, 15.667], [8.74, 7.167, 14.146], [10.428, 0.297, 13.816], [2.961, 6.4, 13.989], [2.286, 3.512, 18.112], [2.983, 9.131, 14.801], [7.838, 1.557, 16.794], [9.102, 1.462, 14.31], [3.491, 1.078, 14.437], [2.762, 7.582, 15.291], [2.589, 1.031, 18.727], [9.268, 2.93, 18.64], [5.889, 8.6, 18.187], [2.45, 6.07, 18.208]]}, "structure_after_r2SCAN": {"cell_angstrom": [10.5, 10.5, 29.0], "elements": "O O O O Si O O Si O Si O Si O O O O O Si Si O O Si Si Si O Si O O O Si O O O Si Si O O O Si O Si O O Si O Si O O Si O O O O O Si O O O O O O Si O Si Si O O O Si O O Si O O Hf O O O O O Hf O Hf Hf O O O Hf Hf O Hf Hf O O Hf Hf O O O O O O O O O Hf O O Hf Hf O O O O O O O Hf O O O Hf Hf Hf O Hf Hf O O O Hf O O O Hf O O O Hf O Hf O Hf O O V O O Sr O O V Sr Sr V O O O O O Sr V O O O O", "tags": "1110101011001110101010100111111101010000011100000000000110011100111100011122121222121121222221111111221212212122121121211121112222122112211121221111111111111111111111", "positions_angstrom": [[2.231, 5.649, 11.468], [7.682, 8.118, 9.645], [0.106, 4.062, 10.192], [5.884, 2.443, 5.363], [0.448, 2.632, 10.931], [0.564, 1.267, 5.278], [6.908, 1.928, 11.819], [8.22, 1.629, 8.163], [8.952, 5.948, 9.046], [2.849, 6.002, 10.004], [4.979, 0.571, 7.129], [3.121, 4.092, 7.546], [6.493, 9.832, 11.453], [1.618, 6.834, 9.341], [5.323, 6.753, 16.353], [8.508, 2.124, 5.124], [9.084, 9.195, 11.542], [9.2, 8.319, 5.74], [1.562, 8.373, 8.835], [8.0, 7.351, 5.134], [5.607, 0.987, 9.65], [5.835, 0.018, 8.382], [7.578, 8.56, 11.243], [1.862, 1.843, 8.64], [3.276, 1.653, 5.494], [4.271, 8.021, 8.837], [8.373, 1.958, 9.694], [3.222, 4.805, 9.001], [9.936, 6.105, 11.513], [0.931, 6.371, 12.177], [8.094, 4.248, 10.947], [1.015, 7.982, 11.936], [7.012, 6.582, 7.411], [9.364, 5.125, 10.365], [3.934, 6.487, 6.033], [3.024, 9.028, 9.111], [9.583, 1.3, 7.36], [5.411, 6.386, 5.339], [4.66, 1.943, 6.313], [0.157, 7.94, 5.091], [6.974, 6.236, 5.81], [0.422, 9.174, 9.64], [3.146, 1.998, 9.664], [8.195, 2.64, 11.136], [1.915, 0.639, 7.549], [9.534, 1.0, 5.756], [1.792, 3.168, 7.678], [2.84, 7.321, 5.174], [8.152, 7.243, 8.372], [7.395, 0.229, 7.975], [2.162, 9.77, 5.288], [4.149, 7.168, 7.475], [7.429, 4.682, 5.492], [3.195, 5.057, 6.258], [1.643, 8.293, 5.671], [4.379, 1.149, 11.894], [4.192, 6.949, 10.063], [9.048, 9.944, 5.489], [7.467, 2.858, 7.405], [7.299, 7.449, 12.303], [4.201, 3.711, 11.665], [5.874, 0.798, 11.219], [4.41, 3.12, 7.402], [1.981, 0.748, 5.903], [3.38, 2.37, 11.234], [0.63, 1.643, 9.656], [5.533, 8.984, 8.685], [1.841, 2.58, 11.798], [7.337, 3.072, 5.797], [9.196, 7.953, 7.343], [1.437, 8.235, 7.268], [0.168, 9.191, 11.244], [5.507, 3.074, 20.19], [0.736, 5.973, 13.691], [3.736, 0.166, 23.504], [1.984, 6.564, 23.928], [5.969, 4.118, 13.848], [3.739, 9.412, 21.92], [9.757, 3.516, 15.908], [7.237, 9.42, 21.916], [10.735, 0.167, 23.502], [7.236, 6.893, 22.117], [10.694, 9.209, 19.8], [7.236, 0.169, 23.501], [8.958, 8.135, 20.31], [8.86, 3.021, 20.324], [7.236, 1.643, 22.111], [8.74, 1.731, 18.737], [8.987, 8.006, 22.4], [8.987, 4.124, 23.873], [7.236, 5.419, 23.505], [1.988, 2.752, 22.402], [5.487, 4.123, 23.877], [6.874, 0.625, 18.919], [8.876, 6.802, 17.975], [2.147, 1.844, 18.497], [0.786, -0.013, 12.0], [5.629, 1.956, 16.32], [11.203, 5.311, 17.88], [3.502, 3.282, 14.279], [1.986, 4.122, 23.873], [10.737, 6.888, 22.107], [1.986, 8.172, 20.244], [8.989, 6.566, 23.927], [5.479, 8.532, 20.141], [8.987, 2.756, 22.399], [3.736, 6.885, 22.114], [1.975, 5.514, 20.038], [5.485, 8.004, 22.404], [10.8, 4.334, 19.679], [8.987, 9.374, 23.875], [1.985, 9.372, 23.871], [8.78, 6.329, 16.153], [3.736, 1.635, 22.112], [2.531, 6.879, 16.257], [9.088, 5.442, 19.565], [5.484, 6.565, 23.932], [7.214, 4.46, 19.794], [10.737, 1.638, 22.112], [5.518, 5.679, 20.114], [1.651, 0.049, 19.319], [3.785, 4.438, 19.829], [5.486, 2.755, 22.402], [5.458, 6.977, 18.458], [7.302, 3.117, 18.209], [3.55, 9.497, 19.731], [3.736, 5.415, 23.506], [7.236, 4.171, 21.918], [5.486, 1.315, 23.928], [5.488, 9.373, 23.877], [5.468, 1.976, 18.202], [8.985, 1.316, 23.926], [10.734, 9.416, 21.917], [9.635, 2.33, 11.85], [7.387, 9.404, 19.785], [10.737, 4.165, 21.916], [1.986, 1.313, 23.931], [2.077, 2.95, 20.236], [2.024, 6.795, 18.353], [7.031, 5.67, 18.121], [10.736, 5.418, 23.499], [3.706, 8.273, 18.255], [1.987, 8.001, 22.399], [3.738, 4.164, 21.921], [9.201, 0.074, 19.734], [10.361, 1.979, 16.034], [2.201, 0.117, 14.461], [1.565, 2.01, 16.52], [7.223, 4.333, 15.988], [10.434, 9.19, 14.414], [10.675, 7.962, 18.235], [4.415, 4.333, 13.38], [1.561, 4.708, 15.483], [9.035, 7.255, 13.919], [11.216, -0.011, 13.8], [3.914, 5.951, 13.992], [3.701, 3.151, 18.211], [4.217, 8.711, 14.873], [9.278, 0.976, 16.921], [10.33, 1.442, 14.388], [4.444, 0.808, 14.598], [3.998, 7.162, 15.34], [3.986, 0.651, 18.712], [10.655, 2.601, 18.574], [7.328, 8.199, 18.201], [3.805, 5.753, 18.3]]}, "run_times": ["melt and quench of 2 cells with the learned potential PET-MAD, 64 runs (166 atoms): 2,007 to 5,670 s each on 4 vCPUs (AMD EPYC, Intel Xeon).", "r²SCAN relaxation, 128 runs (166 atoms): 115 to 1,144 s each on 16 vCPUs (AMD EPYC, Intel Xeon).", "HSE06 single point, 4 runs (166 atoms): 723 to 1,045 s each on 16 vCPUs (AMD EPYC, Intel Xeon)."]}